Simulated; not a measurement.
{"formula": "Ba2GaSe4", "space_group": "P2_1/c", "property": "band gap", "method": {"name": "HSE06, without phonons or spin–orbit coupling, but for the values that name the coupling", "program": "dft", "known_error": "In our tests on 150 semiconductors to which it gave 1 to 4 eV, HSE06 missed the measured gap by 0.3 eV on average, and was up to about 1 eV too narrow in ionic ones."}, "notes": ["Coordinates of k are in the reciprocal axes of the conventional cell."], "structure": {"cell": {"a": 13.229, "b": 6.438, "c": 20.62, "beta": 104.36}, "sites": [["Ba", "4e", 0.0264, 0.2316, 0.1873], ["Ba", "4e", 0.1188, 0.2373, 0.4621], ["Ba", "4e", 0.3534, 0.7437, 0.451], ["Ba", "4e", 0.3929, 0.2353, 0.2839], ["Ga", "4e", 0.1964, 0.6826, 0.6], ["Ga", "4e", 0.3858, 0.1767, 0.5982], ["Se", "4e", 0.0809, 0.7264, 0.1653], ["Se", "4e", 0.1092, 0.7355, 0.4823], ["Se", "4e", 0.1868, 0.049, 0.3255], ["Se", "4e", 0.1879, 0.0795, 0.8248], ["Se", "4e", 0.2289, 0.1893, 0.1261], ["Se", "4e", 0.3727, 0.6953, 0.1161], ["Se", "4e", 0.3844, 0.2461, 0.4852], ["Se", "4e", 0.4571, 0.7354, 0.3214]], "relaxed_in": "r²SCAN+rVV10", "starting_structure": "a calculated one from the Materials Project"}, "values": {"band_gap_eV": 1.91, "gap_type": "direct", "valence_top_at": "zone-boundary point k = (0, 0.5, 0)", "conduction_bottom_at": "zone-boundary point k = (0, 0.5, 0)", "least_direct_gap_eV": 1.91, "band_gap_with_spin_orbit_eV": 1.89}, "measured": ["Measured: band gap 1.63 eV (UV/vis/NIR diffuse reflectance)."], "ground_state": {"method": "r²SCAN+rVV10", "program": "dft", "energy_above_hull_meV_per_atom": 0, "band_gap_eV": 1.29, "magnetic_order": "none"}, "notes_on_the_results": {"notes": ["The gap with spin–orbit coupling is HSE06's, less the 0.02 eV that the coupling takes from the gap in r²SCAN on this structure."]}, "run_times": {"this_property": ["HSE06 single point with band energies (56 atoms, 4 k-points, bands at 1 k-point): 1.8 min on 32 vCPUs (AMD EPYC).", "r²SCAN single point, 2 runs (56 atoms): 25 s (8 k-points) and 51 s (24 k-points) on 16 vCPUs.", "r²SCAN single point with band energies, 2 runs (56 atoms, 8 k-points): 98 s (bands at 34 k-points) and 2.2 min (bands at 33 k-points) on 16 vCPUs (Intel Xeon).", "r²SCAN+SOC single point with band energies (56 atoms, 8 k-points, with a search for the band edges over many further k-points): 3.0 min on 16 vCPUs (Intel Xeon).", "Together these used 3.1 vCPU-hours.", "Of these, the runs added for a study of the band edges with spin–orbit coupling (methods run: r²SCAN, r²SCAN+SOC) used 2.1 vCPU-hours.", "A calculation may also rest on runs that weren't added for it."]}}